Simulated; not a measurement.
{"formula": "Zr2NiIr", "space_group": "Pmn2_1", "property": "relaxed structure and formation energy", "method": {"name": "r²SCAN", "program": "dft", "known_error": "On alloys and other crystals with few anions or none in our tests, it missed measured formation enthalpies by 0.05 eV per atom and volumes by 1.5% on average. Its competing phases and elements may have used one too. Put on one zero, their energies agreed within 0.13 meV per atom in nine of ten, but about one magnetic run in fifty ended in another state."}, "notes": ["A learned potential took the relaxation's first steps, and DFT finished it. No distortion of lower symmetry was looked for, except any that an order of spins or orbitals brings, so the crystal may be unstable against one.", "The values with spin–orbit coupling rest on a further run, with no atom moved. All the others leave it out.", "The hull is built from a list of measured and predicted phases of these elements, in the same method. Most of those were relaxed by a learned potential and then loosely by DFT, which in a few left the potential's cell as it was.", "In our tests the cohesive energies of 22 transition metals missed by 0.4 eV per atom on average, and a compound carries its elements' errors in proportion.", "The states at the Fermi level are averaged over about 0.1 eV.", "A label such as Zr1 counts that element's sites, in the structure's order.", "The formation energy is relative to ω-Zr (lower in r²SCAN than its usual form), ferromagnetic fcc Ni and fcc Ir."], "values": {"formation_energy_eV_per_atom": -0.731, "energy_above_hull_meV_per_atom": 0, "cohesive_energy_eV_per_atom": 6.52, "band_gap_eV": 0.0, "states_at_fermi_level_per_eV_per_atom": 0.84, "unenhanced_sommerfeld_coefficient_mJ_per_K2_per_mol_of_atoms": 1.98, "density_g_per_cm3": 10.2, "volume_Å3_per_atom": 17.65, "magnetic_order": "none", "formation_energy_with_spin_orbit_eV_per_atom": -0.729, "band_gap_with_spin_orbit_eV": 0.0, "states_at_fermi_level_with_spin_orbit_per_eV_per_atom": 0.86, "dimensions_of_bonding": 3, "is_polar": true, "nearest_neighbours_Å": {"Zr–Ni": 2.63, "Ni–Ir": 2.72, "Zr–Ir": 2.72}, "neighbours": {"Zr1": "4 Ir (1 at 2.72, 2 at 2.78 and 1 at 2.82 Å), 3 Ni at 2.80 Å and 8 Zr at 3.34 to 3.48 Å", "Zr2": "4 Ni (1 at 2.63, 2 at 2.75 and 1 at 2.83 Å), 3 Ir (1 at 2.74 and 2 at 2.76 Å) and 8 Zr at 3.34 to 3.50 Å", "Ni": "7 Zr at 2.63 to 2.83 Å and 2 Ir at 2.72 Å", "Ir": "2 Ni at 2.72 Å and 7 Zr at 2.72 to 2.82 Å"}, "lowest_mixture_of_other_formulas": [{"formula": "ZrIr", "space_group": "Cmcm", "share_of_atoms": 0.5, "formation_energy_eV_per_atom": -0.972, "structure_is_from": "the Materials Project"}, {"formula": "ZrNi", "space_group": "Cmcm", "share_of_atoms": 0.5, "formation_energy_eV_per_atom": -0.456, "structure_is_from": "the Materials Project"}], "energy_above_that_mixture_meV_per_atom": -16}, "structure": {"cell": {"a": 4.258, "b": 6.341, "c": 5.228}, "sites": [["Zr", "2a", 0, 0.0678, 0], ["Zr", "2a", 0, 0.575, 0.2248], ["Ni", "2a", 0, 0.6995, 0.7047], ["Ir", "2a", 0, 0.213, 0.5095]], "relaxed_in": "r²SCAN", "before_relaxation": {"source": "a guess, made by putting other elements into another crystal's structure, and relaxing or resizing it with learned potentials", "space_group": "Pmn2_1", "cell": {"a": 4.287, "b": 6.236, "c": 5.275}, "sites": [["Zr", "2a", 0, 0.0692, 0], ["Zr", "2a", 0, 0.5741, 0.2204], ["Ni", "2a", 0, 0.7049, 0.6945], ["Ir", "2a", 0, 0.2116, 0.513]]}}, "notes_on_the_results": {"notes": ["Learned potentials relaxed some other structures of this formula and put them higher, and DFT didn't calculate them, so one may still be lower. The nearest are in space groups Amm2 and Fm-3m, and are estimated to lie about 15 and 80 meV per atom higher.", "The relaxed crystal is itself among the listed phases, one built by analogy with a form of NiIrGe₂.", "No lower state came from starting with parallel or opposed spins."]}, "run_times": {"relaxation_and_ground_state": ["The learned potential PET-OMat, first guess at the structure, which DFT may not use (8 atoms): 10 s on 4 vCPUs (AMD EPYC).", "r²SCAN single point, 17 runs (8 atoms): from 13 s (240 k-points, light settings) to 39 s (240 k-points, spin-polarised, light settings) on 4 vCPUs (AMD EPYC), summing to 8.6 min.", "r²SCAN single point, 2 runs (16 atoms, 120 k-points, spin-polarised, light settings): 20 to 33 s each on 16 vCPUs (AMD EPYC).", "r²SCAN relaxation (8 atoms, 280 k-points, 7 steps): 16 s on 16 vCPUs (AMD EPYC).", "r²SCAN single point with band energies (8 atoms, 288 k-points, bands at 270 k-points): 20 s on 16 vCPUs (AMD EPYC).", "r²SCAN single point with density of states (8 atoms, 180 k-points, 1,440-point k-mesh for the density of states): 18 s on 16 vCPUs (AMD EPYC).", "r²SCAN+SOC single point with density of states (8 atoms, 180 k-points, 1,440-point k-mesh for the density of states): 64 s on 16 vCPUs (AMD EPYC).", "Together these used 81 vCPU-minutes."]}}